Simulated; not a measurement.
{"property": "capture of carriers at a defect's level", "host": "silicon", "formula": "Si", "space_group": "Fd-3m", "defect": "S on a site of Si next to Te on a site of Si", "symbol": "S_Si–Te_Si", "level": "(+1/0)", "series": ["Capture at the levels of S_Si–Te_Si in silicon", "Capture at the (+1/0) level of S_Si in silicon, alone and with a neighbouring defect", "Capture at the (+1/0) level of Te_Si in silicon, alone and with a neighbouring defect"], "method": "Every value is calculated by DFT, and not measured, in our plane-wave PAW DFT code. Each is under its method's name: the screened hybrid HSE06; DD-r²SCAN, which is r²SCAN with a share of 1/ε∞ = 0.089 of unscreened exact exchange; the middle-range hybrid HISS; or plain r²SCAN, whose gap is too narrow. The cell has 216 sites, on r²SCAN's lattice, with a shifted 2×2×2 k-mesh and smooth cutoffs centred on 300 eV (HSE06 and HISS) and 330 eV (DD-r²SCAN and r²SCAN). Each charge's start came from a search of many sites, shapes and spins in r²SCAN and HSE06, on an earlier build. HSE06 relaxed those starts. To find two states that a downhill path joins, one charge's structure is then given the other charge and relaxed. Each method relaxed both states at those spins, and followed each along the line through the minima, with closed shells kept unpolarised. Lower electronic states were searched for at both minima's structures, and not at the other points. The points take a looser SCF tolerance than the default, which moved a test's energy by under 0.2 meV. Where the carrier leaves its orbital on the defect, the difference of the two curves is extended as a straight line. Levels have Kumagai and Oba's correction (Phys. Rev. B 89, 195205), and count from that method's own band edges. Cross-sections follow Alkauskas, Yan and Van de Walle (Phys. Rev. B 90, 075202), on each method's anharmonic curves. All take HSE06's electron–phonon coupling with the bands within 26 meV of the edge, uncorrected for the cell's charge, and a point charge's Sommerfeld factor at HSE06's harmonic mean mass. That analysis is by our own code. There is no spin–orbit coupling, dispersion term, vibrational entropy or narrowing of the gap by vibrations.", "lab_check": {"result": "This kind missed most of the marks that were set before it was compared with measurements. Only its levels passed. The figures are HSE06's, mostly for Si, Ge and GaN, and no gate oxide or silicon nitride was checked.", "levels": "Passed in HSE06 and DD-r²SCAN, and missed in the other two. 55 of 57 were found, and missed by 0.13 eV on average (10% of the gap), and by up to 0.67. DD-r²SCAN's missed by 0.13, HISS's by 0.18 and r²SCAN's by 0.28. Differences within a host missed by 0.14 eV, which is 90% of their mean size, though those over 0.2 eV had the right sign in 93% of pairs. The only three in oxides (Ga₂O₃ and ZnO) were all about 0.4 eV too shallow (34 to 71% of their depth). HSE06's gaps of GaN and AlN are 8% too narrow, and the other hybrids' 5 to 16% too wide. Oxides' gaps may be further off.", "relaxation_energies": "Missed. 20 were too large by 0.17 eV on average (53% of the measured mean), as an offset and not a factor, and the other hybrids' were larger still. In GaN about 0.07 eV of that comes from how the measured ones are defined. Changes within a host were good to 28%, and those over 0.1 eV had the right sign in 96% of pairs. Ten phonon energies were 37% too low, largely as they leave out the ions beyond the cell.", "light": "Missed. All 16 energies were too low, by 0.45 eV on average (17%; DD-r²SCAN's missed by 12% and HISS's by 11%) and by up to 1.3 in ZnO, though changes over 0.2 eV within a host all had the right sign. Ten widths in GaN were within 11% on average, but their order was unreliable.", "cross_sections": "Missed badly. 30 of 44 got a value. The 16 that release under three times their relaxation energy were off by a median factor of 10, and by up to 10⁵. The other 14 were off by a median factor of about 6,000, and by up to 10¹⁰ or more, nearly all too low, as were all 7 at attractive centres.", "barriers": "Missed. The cross-sections' own had a value for only 11, which missed by 0.02 eV on average, or as much as their size. Of the 16 classical barriers on the curves, 8 were under 0.1 eV, and the rest were 0.12 to 2.3 eV. So a high barrier or a small cross-section here doesn't show that the real capture is slow."}, "known_error": "A random sample, of 69 levels of 25 defects, was repeated in HSE06 in a cell about twice as large, at one k-point. In gaps over 2 eV the levels moved by 0.3% of the gap on average, the relaxation energies by 1.5% of their mean and the barriers by 5% of theirs. In narrower gaps those were 1.3%, 7% and 27%, the last mostly in a few cases. Cross-sections typically moved under twofold, but at worst by over 10⁵ (in Ge). By the later, fuller set of those repeats, about one in nine distances between the minima, and one in seven Huang–Rhys factors, moved by 10% or more. Searching 26 crossings in all coordinates changed their barriers by about 20% of their mean, and lowered 5 by over 0.1 eV. In a small cell, VASP's HSE06 repeated 172 sums of the two relaxation energies to 0.3% of their mean in the wider gaps, and to 0.5% in the narrower. In one more it ended in another electronic state, and was 55% higher. A barrier that rests on an extended curve is rough. Searching 61 defects again, with three times the random moves, found a lower state at 7 of their 183 stable charges (4%).", "definitions": "Q is the mass-weighted distance along the straight line from the higher charge's minimum (x = 0) to the lower's (x = 1). A charge's relaxation energy is its energy at the other's structure above its own minimum. Its phonon energy is from the cell's curvature along Q about that minimum, and its Huang–Rhys factor counts the phonons in its relaxation. A barrier on the curves is the least classical energy at which the two states meet, with the carrier at its band's edge. Tunnelling or a crossing off the line can make a real activation energy far lower, and a repulsive centre's field adds to it. Marcus's is (released − λ)²/4λ, for the mean relaxation energy λ, where the two are within twofold. A capture is inverted if it releases more than the final charge's relaxation energy. Light's energies are vertical ones, between the level and that band's edge. They're given where they lie in the gap and both charges keep the carrier on the defect, and don't show that it glows. A width is at half height, for a Gaussian. It takes one vibration along the line for all those in the cell, and so is narrower than they would give wherever soft and stiff ones both take part. A cross-section is for direct capture by many phonons alone, into one final structure, and is the coefficient over √(3kT/m), with the density-of-states mass. It leaves out capture through excited or hydrogen-like states, other vibrations, Auger capture and light, so a real one can be far larger. The carrier is taken to be in its band, though many oxides trap holes by themselves. A host's atom between the sites, with an empty site beside it, has sometimes just swung aside by about 1 Å, with its bonds whole. A small v is a vacancy.", "notes_with_values_in_HSE06_unless_they_name_another_method": ["Some of these results are doubtful; see the notes after them."], "band_gap_eV": {"HSE06": 1.14, "DD-r²SCAN": 1.15, "HISS": 1.42, "r²SCAN": 0.77}, "level_above_valence_band_eV": {"HSE06": 1.06, "DD-r²SCAN": 1.02, "HISS": 1.35, "r²SCAN": 0.71}, "distance_between_the_minima_u½Å": {"HSE06": 0.47, "DD-r²SCAN": 0.5, "HISS": 0.42, "r²SCAN": 0.45}, "longest_move_of_an_atom_Å": {"HSE06": 0.03, "DD-r²SCAN": 0.03, "HISS": 0.03, "r²SCAN": 0.03}, "states": [{"charge": 1, "net_spin_μB": 1, "structure_in_HSE06": "One S lies 0.81 Å from a 4-fold site of Si, with 3 Si at 2.30 Å. One Te lies on a 4-fold site of Si, with 3 Si at 2.56 Å and 1 S at 3.21 Å. Those two atoms are 3.21 Å apart.", "relaxation_energy_eV": {"HSE06": 0.01, "DD-r²SCAN": 0.01, "HISS": 0.01, "r²SCAN": 0.01}, "phonon_energy_meV": {"HSE06": 20, "DD-r²SCAN": 20, "HISS": 21, "r²SCAN": 19}, "Huang_Rhys_factor": {"HSE06": 0.53, "DD-r²SCAN": 0.6, "HISS": 0.45, "r²SCAN": 0.47}}, {"charge": 0, "net_spin_μB": 0, "structure_in_HSE06": "One S lies 0.78 Å from a 4-fold site of Si, with 3 Si at 2.31 Å. One Te lies on a 4-fold site of Si, with 3 Si at 2.57 Å and 1 S at 3.20 Å. Those two atoms are 3.20 Å apart.", "relaxation_energy_eV": {"HSE06": 0.01, "DD-r²SCAN": 0.01, "HISS": 0.01, "r²SCAN": 0.01}, "phonon_energy_meV": {"HSE06": 20, "DD-r²SCAN": 19, "HISS": 20, "r²SCAN": 19}, "Huang_Rhys_factor": {"HSE06": 0.51, "DD-r²SCAN": 0.57, "HISS": 0.44, "r²SCAN": 0.46}}], "electron_capture": {"reaction": "S_Si–Te_Si(+1) + e⁻ → S_Si–Te_Si(0)", "centre": "attractive", "energy_released_eV": {"HSE06": 0.07, "DD-r²SCAN": 0.13, "HISS": 0.07, "r²SCAN": 0.06}, "barrier_rests_on_an_extended_curve_in": "HSE06, DD-r²SCAN and HISS", "barrier_on_the_curves_eV": {"HSE06": 0.16, "DD-r²SCAN": "0.3 to 0.5, by where the extension begins", "HISS": 0.16, "r²SCAN": 0.11}, "Marcus's_barrier_eV": {"HSE06": 0.1, "DD-r²SCAN": 0.29, "HISS": 0.1, "r²SCAN": 0.08}, "emitted_light_eV": {"HSE06": 0.06, "DD-r²SCAN": 0.12, "HISS": 0.06, "r²SCAN": 0.05}, "its_width_at_0_K_eV": {"HSE06": 0.03, "DD-r²SCAN": 0.03, "HISS": 0.03, "r²SCAN": 0.03}, "absorbed_light_that_frees_the_carrier_eV": {"HSE06": 0.08, "DD-r²SCAN": 0.14, "HISS": 0.08, "r²SCAN": 0.07}, "doubts_on_the_cross_section": "In HSE06 the capture releases over three times its relaxation energy, where one vibration gives far too little, and other routes usually take over. An attractive centre often captures much faster through its hydrogen-like states.", "direct_multiphonon_cross_section_at_300_K_cm²": {"HSE06": 7.8e-15, "HISS": 8.7e-15, "r²SCAN": 1.4e-14}, "its_range_among_the_hybrids_in_decades": 0.0, "in_HSE06": {"coupling_eV_per_u½Å": 0.02, "coupling_taken_at": "S_Si–Te_Si(+1)", "Sommerfeld_factor_at_300_K": 7.4, "coefficient_at_300_K_cm³_per_s": 1.6e-07, "cross_section_cm²": {"150 K": 6.9e-15, "450 K": 9.3e-15}, "its_activation_energy_near_300_K_eV": 0.01}}, "hole_capture": {"reaction": "S_Si–Te_Si(0) + h⁺ → S_Si–Te_Si(+1)", "centre": "neutral", "energy_released_eV": {"HSE06": 1.06, "DD-r²SCAN": 1.02, "HISS": 1.35, "r²SCAN": 0.71}, "barrier_rests_on_an_extended_curve_in": "DD-r²SCAN and r²SCAN", "barrier_on_the_curves_eV": {"HSE06": "over 2.5", "DD-r²SCAN": "over 2.5", "HISS": "over 2.5", "r²SCAN": "over 2.5"}, "Marcus's_barrier_eV": {"HSE06": "over 2.5", "DD-r²SCAN": "over 2.5", "HISS": "over 2.5", "r²SCAN": "over 2.5"}, "emitted_light_eV": {"HSE06": 1.05, "DD-r²SCAN": 1.01, "HISS": 1.34, "r²SCAN": 0.7}, "its_width_at_0_K_eV": {"HSE06": 0.04, "DD-r²SCAN": 0.04, "HISS": 0.03, "r²SCAN": 0.03}, "absorbed_light_that_frees_the_carrier_eV": {"HSE06": 1.07, "DD-r²SCAN": 1.03, "HISS": 1.36, "r²SCAN": 0.72}, "doubts_on_the_cross_section": "In HSE06 the capture releases over three times its relaxation energy, where one vibration gives far too little, and other routes usually take over.", "direct_multiphonon_cross_section_at_300_K_cm²": {"HSE06": "under 1e-24", "DD-r²SCAN": "under 1e-24", "HISS": "under 1e-24", "r²SCAN": "under 1e-24"}, "in_HSE06": {"coupling_eV_per_u½Å": 0.003, "coupling_taken_at": "S_Si–Te_Si(+1)", "Sommerfeld_factor_at_300_K": 1.0}}, "agreement_between_methods": {"the_level_lies": {"in the gap's upper half": "HSE06, DD-r²SCAN, HISS and r²SCAN"}, "the_lower_barrier_on_the_curves_is": {"the electron's": "HSE06, HISS and r²SCAN"}, "the_electron's_capture_is": {"inverted": "HSE06, DD-r²SCAN, HISS and r²SCAN"}, "the_hole's_capture_is": {"inverted": "HSE06, DD-r²SCAN, HISS and r²SCAN"}, "range_of_λ_among_the_hybrids_as_percent_of_its_mean": 22}, "atoms_in_HSE06": {"orbital_that_takes_the_carrier": "By Löwdin's projections at x = 0.5 and one k-point, which can make like atoms differ, it has 8% on Si3 (mostly p), 8% on Si2 (mostly p) and 6% on Si1 (mostly p), and 26% on the half of the atoms that is furthest from the defect.", "bonds_and_near_distances_that_change_most_Å_from_+1_to_0": ["Si3–S1 2.305 → 2.314", "Si8–Si3 2.354 → 2.345", "Si7–Si1 2.354 → 2.345", "Si9–Si2 2.354 → 2.345", "Si10–Si3 2.353 → 2.345", "Si2–S1 2.304 → 2.313"], "columns": "atom | place at x = 0, in Å from the defect's middle | move to x = 1, in Å | moments at x = 0 and 1, in μB", "nearest_atoms": ["S1 | -0.93 0.93 0.93 | 0.02 -0.02 -0.02 | 0.05 0.00", "Te1 | 0.93 -0.93 -0.93 | 0.01 -0.01 -0.01 | 0.02 0.00", "Si1 | -1.93 1.93 -0.89 | 0.00 0.00 -0.01 | 0.08 0.00", "Si2 | 0.89 1.93 1.93 | 0.01 0.00 0.00 | 0.08 0.00", "Si3 | -1.93 -0.89 1.93 | 0.00 -0.01 0.00 | 0.08 0.00", "Si4 | 2.42 -2.42 0.53 | 0.00 0.00 0.02 | 0.01 0.00", "Si5 | 2.42 0.53 -2.42 | 0.00 0.02 0.00 | 0.01 0.00", "Si6 | -0.53 -2.42 -2.42 | -0.02 0.00 0.00 | 0.01 0.00", "Si7 | -0.44 3.17 -2.23 | 0.00 0.00 0.00 | 0.02 0.00", "Si8 | -0.44 -2.23 3.17 | 0.00 0.00 0.00 | 0.02 0.00", "Si9 | 2.23 3.17 0.44 | 0.00 0.00 0.00 | 0.02 0.00", "Si10 | -3.17 -2.23 0.44 | 0.00 0.00 0.00 | 0.02 0.00"]}, "curves_in_HSE06": {"columns": "x | Q in u½Å | the cell's energy in eV above its own minimum, of S_Si–Te_Si(+1) | of S_Si–Te_Si(0). Brackets mark a point that the curve leaves out, as one charge's electrons are changing their state there or before it, and a dash one that wasn't obtained.", "points": ["-16.44 | -7.71 | 2.642 | –", "-11.74 | -5.51 | 1.374 | (1.486)", "-7.56 | -3.54 | 0.591 | (0.700)", "-3.62 | -1.70 | 0.139 | 0.209", "0.00 | 0.00 | 0.000 | 0.010", "0.25 | 0.12 | 0.001 | 0.006", "0.50 | 0.23 | 0.003 | 0.002", "0.75 | 0.35 | 0.006 | 0.001", "1.00 | 0.47 | 0.011 | 0.000", "4.74 | 2.22 | 0.242 | 0.142", "8.67 | 4.07 | 0.808 | 0.603", "12.65 | 5.93 | 1.711 | 1.402", "16.83 | 7.89 | 2.999 | 2.603"]}, "host_crystal": {"primitive_cell_Å": ["0.0000 2.7221 -2.7221", "-2.7221 -2.7221 0.0000", "0.0000 2.7221 2.7221"], "supercell_matrix": [[-3, -6, -3], [-3, 0, 3], [-3, 0, -3]], "nearest_image_Å": 16.3, "means_over_directions_in_HSE06": {"optical_permittivity": 11.22, "static_permittivity": 11.2}, "masses_of_one_band_and_valley_in_HSE06": {"electron": {"density_of_states": 0.32, "harmonic_mean": 0.26}, "hole": {"density_of_states": 0.57, "harmonic_mean": 0.22}}}, "notes_on_the_results": {"notes_with_values_in_HSE06_unless_they_name_another_method": ["In HSE06, DD-r²SCAN, HISS and r²SCAN the carrier's orbital reaches across much of the cell, so its values may depend on the cell's size."]}, "run_times": ["HSE06 relaxation and search for lower electronic states in our DFT code, 3 runs (216 atoms): 33 to 38 s each on one H100.", "HSE06 in our DFT code: both charges' relaxations, the points of both curves, and the searches for lower electronic states (216 atoms): 312 s on one H100.", "HSE06 relaxation of the perfect supercell, and band edges in the primitive cell, in our DFT code (216 atoms): 23 s on one H200.", "HSE06 electron–phonon couplings with the band edges in our DFT code (216 atoms): 256 s on one H100.", "DD-r²SCAN in our DFT code: both charges' relaxations, the points of both curves, and the searches for lower electronic states (216 atoms): 511 s on one H100.", "DD-r²SCAN relaxation of the perfect supercell, and band edges in the primitive cell, in our DFT code (216 atoms): 18 s on one H200.", "HISS in our DFT code: both charges' relaxations, the points of both curves, and the searches for lower electronic states (216 atoms): 295 s on one H100.", "HISS relaxation of the perfect supercell, and band edges in the primitive cell, in our DFT code (216 atoms): 29 s on one H100.", "r²SCAN in our DFT code: both charges' relaxations, the points of both curves, and the searches for lower electronic states (216 atoms): 3,141 s on 32 vCPUs (AMD EPYC 9755).", "r²SCAN relaxation of the perfect supercell, and band edges in the primitive cell, in our DFT code (216 atoms): 31 s on 32 vCPUs (AMD EPYC)."]}